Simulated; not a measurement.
{"formula": "Ca2YWO6", "space_group": "P2_1/c", "property": "magnetic ordering temperature, exchange couplings and magnons", "method": {"name": "r²SCAN+U (U = 3 eV on W) fit to collinear orders' energies, with a classical Monte Carlo", "program": "The DFT code and UppASD 6.0.2", "known_error": "On oxides and fluorides with a U it was mostly too low, and came within a quarter of the measured ordering temperature for 7 of 9 in our first test but only 1 of 11 in a second, where it gave 0.1 to 2 times the measured one, and it was far too high for a ferromagnetic iodide."}, "notes": ["These values belong to the calculated collinear order, which may well not be the real one, and another order would have others.", "The couplings are from the energies of collinear orders, with the relaxed crystal held. 17 runs were made, in cells of up to 40 atoms. The k-meshes have 16 to 36 points.", "The model leaves out anisotropy, which can hold a collinear order against a small gain.", "The Curie–Weiss temperature is much rougher than an ordering temperature, and can have the wrong sign where couplings compete.", "A coupling's neighbours are the number of such pairs that an atom of its first site has, on average.", "With the same couplings, quantum spins S would have mean-field and Curie–Weiss temperatures (S + 1)/S times as large as these classical ones.", "With a U the couplings and magnons may still be too strong. Classical spins order too low, which can hide that in the temperature.", "The values leave out spin–orbit coupling.", "The remaining notes are on the crystal's structure and ground state.", "The gap in r²SCAN+U may be too narrow, but a U on Mo or W can also open a gap in a crystal that is really a metal.", "The magnetic orders were compared without spin–orbit coupling, which is strong on W, and can change which is lowest.", "r²SCAN+U can choose the wrong magnetic order, or give one to a crystal that really has none.", "A U can give moments to a compound with one d electron that really has none, as it does the metal SrVO₃, and VO₂, whose ions really pair."], "caution": "Some of these results are doubtful; see the notes after them.", "structure": {"cell": {"a": 5.567, "b": 5.792, "c": 9.861, "beta": 125.2}, "sites": [["Ca", "4e", 0.2396, 0.056, 0.7505], ["Y", "2a", 0, 0, 0], ["W", "2d", 0.5, 0, 0.5], ["O", "4e", 0.1644, 0.1759, 0.4495], ["O", "4e", 0.2572, 0.7092, 0.4363], ["O", "4e", 0.3773, 0.0488, 0.2654]], "relaxed_in": "r²SCAN+U (U = 3 eV on W)", "starting_structure": "a calculated one from the Alexandria database"}, "values": {"curie_temperature_K": null, "mean_field_temperature_K": null, "curie_weiss_temperature_K": 7.4, "model_keeps_the_order": false, "magnon_bandwidth_meV": null, "mean_spins_with_what_they_induce_μB": {"W": 1.0}, "chief_couplings": [{"pair": "W–W", "distance_Å": 5.66, "neighbours": 4, "J_meV": 0.56}, {"pair": "W–W", "distance_Å": 5.72, "neighbours": 4, "J_meV": 0.35}, {"pair": "W–W", "distance_Å": 8.03, "neighbours": 2, "J_meV": -0.56}, {"pair": "W–W", "distance_Å": 8.06, "neighbours": 2, "J_meV": -0.31}]}, "ground_state": {"method": "r²SCAN+U", "program": "dft", "energy_above_hull_meV_per_atom": 61, "magnetic_order": "ferromagnetic", "kind_of_order_is_decided_in_this_method": false}, "notes_on_the_results": {"notes": ["They are fitted to E = −Σ J e·e over pairs of unit vectors, so a positive J favours parallel spins. There are 6 couplings, out to 8.1 Å, which take in those of longer bonds. Of the couplings, 2 are too small to tell from none, and taken as none. The fit has no separate term for one bond within that reach, at 8.03 Å, so its coupling is either missing or taken in by others. The fit misses the energies by 0.04 meV per spin, where those energies span 4.0 meV per spin. So large a misfit could hide weak couplings that matter, so the results are rough. One of the orders lies 0.30 meV per spin below the calculated order.", "All of one atom's couplings add up to: W +1.92 meV.", "Cooled in UppASD, the model ends in another collinear order, 0.33 meV per spin below this order. That gain is 25.8% of the cooled state's energy. In that state the W–W pairs at 5.72 Å that are parallel in this order have a mean cosine of −1.00, and the W–W pairs at 8.03 Å that are parallel in this order have a mean cosine of −1.00.", "In a classical Monte Carlo (UppASD) the cooled state orders at 6.0 K, against 10.0 K in mean field. Since that state isn't the collinear order that was calculated, neither of its temperatures is given as a value.", "The remaining notes are on the crystal's structure and ground state.", "The lowest calculated mixture of competing phases rests on the fitted energy of W, with which that metal's compounds are usually off by 0.1 eV for each of its atoms, and seldom by over 0.3. Alloys and other metal-rich compounds of W are left out in r²SCAN+U, and one of them might lower the mixture.", "The magnetic order is undecided, since the lowest states are too close to rank with confidence.", "The gap depends on the order: in r²SCAN+U and on the same k-points, another state, with opposed spins and no net moment, has a gap that is 0.35 eV wider."]}, "run_times": {"this_property": ["r²SCAN+U single point, 16 runs (spin-polarised): from 12 s (20 atoms, 36 k-points) to 33 s (40 atoms, 16 k-points) on 16 vCPUs, summing to 5.4 min.", "r²SCAN+U single point (20 atoms, 36 k-points, spin-polarised): 20 s on 4 vCPUs (AMD EPYC).", "UppASD, classical Heisenberg Monte Carlo temperature scan with the model's ground state (2 spins and 12 couplings per cell, supercells of some thousands of spins): 32 s on 16 vCPUs (AMD EPYC).", "Together these used 96 vCPU-minutes."]}}